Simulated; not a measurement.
{"formula": "ScRu2In", "space_group": "P4/mmm", "property": "orbital make-up of the electronic states", "method": {"name": "r²SCAN, with Löwdin's projections of the states", "program": "our DFT code", "known_error": "In our tests on 61 crystals, our DFT code and VASP agreed within 0.05 eV on a centre and 1 point on a share nine times in ten, but another choice of orbitals often changes a share by 10 to 60% of itself, and typically moves a centre by 0.1 eV, or by 0.3 for an early metal's d and 0.7 for a metal's p."}, "notes": ["Our DFT code projects the states on free atoms' orbitals, made orthogonal by Löwdin's method, and our own script averages over energy, so counts and shares are approximate.", "A shell's centre is the mean energy of the middle 80% of its filled states, over all its element's atoms, and its marks are the means around their 10% and 90% points. Its count includes its share of the bonds, so a formally empty shell has one too.", "Energies are from the Fermi level, and states are counted down to −12 eV, or −17 for Sc 3d, In 5s and In 5p. A shell may have gaps between its marks, so its centre is a mean and needn't be a level. Weight in a distant band can pull a mark far out, and the centre too.", "Densities of states are of both spins, and are converged to about 5%, except beside narrow peaks and in dips. Those at the Fermi level are averaged over about 0.1 eV, so beside a steep edge they take in its tail.", "The rest of the states lies in shells that aren't named, such as most elements' outer s, or in no orbital, as between the atoms. Most metals' empty p shells aren't projected on, so their neighbours' counts and shares take in part of that weight.", "The d shell of Sc is wide enough to take in part of the neighbours' states, so its weight in the filled states and at the Fermi level can be too high.", "These states are calculated without spin–orbit coupling, which would split In 5p."], "caution": "The crystal's structure or ground state is in some doubt; see the notes after the results.", "structure": {"cell": {"a": 4.473, "c": 3.266}, "sites": [["Sc", "1a", 0, 0, 0], ["Ru", "2e", 0, 0.5, 0.5], ["In", "1c", 0.5, 0.5, 0]], "relaxed_in": "r²SCAN", "starting_structure": "a calculated one from the Alexandria database"}, "values": {"filled_shells": {"Sc 3d": {"electrons_per_atom": 1.8, "centre_eV": -2.06, "lower_mark_eV": -4.1, "upper_mark_eV": -0.7}, "Ru 4d": {"electrons_per_atom": 7.5, "centre_eV": -1.75, "lower_mark_eV": -3.4, "upper_mark_eV": -0.5}, "In 5s": {"electrons_per_atom": 1.0, "centre_eV": -6.4, "lower_mark_eV": -7.8, "upper_mark_eV": -3.5}, "In 5p": {"electrons_per_atom": 2.2, "centre_eV": -2.92, "lower_mark_eV": -5.4, "upper_mark_eV": -0.8}}, "states_at_the_fermi_level_per_eV_per_atom": 0.84, "mean_states_per_eV_per_atom_in_ranges_from_the_fermi_level": {"−1.5 to 0 eV": 1.36, "−0.3 to 0 eV": 0.82, "0 to 0.3 eV": 0.75, "0 to 1.5 eV": 0.36}, "shares_at_the_fermi_level_percent": {"Ru 4d": 80, "Sc 3d": 6, "In 5p": 6, "In 5s": 1, "the rest": 7}, "states_at_the_fermi_level_per_eV_per_atom_of_its_element": {"Sc 3d": 0.21, "Ru 4d": 1.34, "In 5s": 0.018, "In 5p": 0.18}}, "ground_state": {"method": "r²SCAN", "program": "our DFT code", "energy_above_hull_meV_per_atom": 30, "magnetic_order": "ferromagnetic"}, "notes_on_the_results": {"notes": ["Within 1.5 eV of the Fermi level the density of states, per eV and atom and averaged over about 0.1 eV, is highest (1.67) at −1.45 eV. Within 1.5 eV of the Fermi level it is lowest (0.13) at +1.30 eV.", "The remaining notes are on the crystal's structure and ground state.", "DFT often gives a metal weak moments that the real one lacks, so this one's may not be real.", "The ground state leaves out spin–orbit coupling, which is strong on Ru, and can change or remove the moments, and with them the order and any gap."]}, "run_times": {"this_property": ["Our DFT code, r²SCAN single point with density of states (4 atoms, 704 k-points, 4,500-point k-mesh for the density of states, spin-polarised): 39 s on 4 vCPUs (AMD EPYC)."]}}